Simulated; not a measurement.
{"formula": "K3NaSe4", "space_group": "Immm", "property": "effective masses", "method": {"name": "r²SCAN+rVV10 without spin–orbit coupling or phonons, as the bare bands' conductivity masses, averaged over each edge's carriers at 300 K", "program": "The DFT code and BoltzTraP2 26.3.1"}, "notes": ["A carrier's mass is the harmonic mean over directions.", "The distance to the next band is the least at one k-point, among the states within 0.1 eV of the edge.", "Values are capped at 50 mₑ. A heavier mass is only rough, and the interpolation's noise can make it far too light.", "Coordinates of k are in the reciprocal axes of the conventional cell."], "caution": "Some of these results are doubtful; see the notes after them.", "values": {"electron_mass_mₑ": 0.38, "electron_masses_by_direction_mₑ": {"along b": 0.13, "along a": 2.0, "along c": "over 50"}, "electron_density_of_states_mass_mₑ": 1.7, "effective_density_of_conduction_states_at_300_K_per_cm3": 5.3e+19, "conduction_bottom_at": "near k = (0, 0.5, 0)", "distance_to_the_next_conduction_band_eV": 0.19, "hole_mass_mₑ": 1.6, "hole_masses_by_direction_mₑ": {"along b": 1.1, "along a": 1.4, "along c": 3.9}, "hole_density_of_states_mass_mₑ": 1.7, "effective_density_of_valence_states_at_300_K_per_cm3": 5.4e+19, "valence_top_at": "Γ", "distance_to_the_next_valence_band_eV": 0.06}, "structure": {"cell": {"a": 4.853, "b": 5.939, "c": 17.832}, "sites": [["K", "2a", 0, 0, 0], ["K", "4j", 0.5, 0, 0.2966], ["Na", "2c", 0.5, 0.5, 0], ["Se", "8l", 0, 0.2982, 0.3758]], "relaxed_in": "r²SCAN+rVV10", "starting_structure": "a calculated one from the Alexandria database"}, "ground_state": {"method": "r²SCAN+rVV10", "program": "dft", "energy_above_hull_meV_per_atom": 61, "magnetic_order": "none"}, "notes_on_the_results": {"notes": ["Electrons, whose edge lies at a point near k = (0, 0.5, 0): 0.13 mₑ along b, 2.04 along a and 130 along c, with a harmonic mean of 0.38. Their density-of-states mass, with all bands and valleys, is 1.66 mₑ. At the edge's own wavevector, the next band lies 0.23 eV higher. Among the states within 0.1 eV of the edge, that vertical distance falls to about 0.19 eV.", "The gap of these bands, 0.63 eV, is well under HSE06's with spin–orbit coupling, 1.25, so a light band's mass is probably too light.", "The remaining notes are on the crystal's structure and ground state.", "At its size, the gap in r²SCAN+rVV10 is typically 20 to 40% too narrow, by our tests, and can be under half the real one."], "on_the_method": {"known_error": "These bands' gap is far from HSE06's, which our tests don't cover, and a light band's mass can then be off by a factor of two or more."}}, "run_times": {"this_property": ["r²SCAN+rVV10 single point with band energies (8 atoms, 120 k-points, bands at 48 k-points): 19 s on 4 vCPUs (Intel Xeon).", "r²SCAN+rVV10 single point with band energies, 5 runs (8 atoms, 120 k-points): from 11 s (bands at 250 k-points) to 19 s (bands at 320 k-points) on 16 vCPUs (Intel Xeon), summing to 65 s.", "BoltzTraP2, band interpolation and Boltzmann transport (8 atoms, 5 bands, 771 irreducible k-points): 19 s on 4 vCPUs (AMD EPYC).", "Together these used 20 vCPU-minutes."]}}